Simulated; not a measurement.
{"formula": "C22H22N4", "space_group": "P-1", "property": "Bader charges", "method": {"name": "r²SCAN+rVV10, with Bader's analysis of the density", "program": "our DFT code", "known_error": "In our tests on over 100 crystals, our DFT code's and VASP's mean charges of an element differed by 0.01 e in the median, and by about 0.3 e at most, in perchlorates, where our DFT code's match a calculation with all the electrons."}, "notes": ["Sites are numbered by element in the order of the structure's list, and are given only where an element's atoms differ by 0.05 e or more.", "A Bader charge is not an oxidation state: in a salt it's usually smaller, and in an alloy it also counts how the atoms share the space.", "Our own script averages the atoms' charges, and gives any maximum of the density on a bond between two like atoms of a non-metal or metalloid to those atoms.", "The remaining notes are on the crystal's structure and ground state.", "In a crystal of molecules, the gap in r²SCAN+rVV10 was typically 35 to 45% narrower than by G₀W₀ in our tests."], "structure": {"cell": {"a": 6.306, "b": 7.241, "c": 9.925, "alpha": 75.99, "beta": 78.61, "gamma": 73.13}, "sites": [["C", "2i", 0.0181, 0.4878, 0.2035], ["C", "2i", 0.0205, 0.799, 0.4405], ["C", "2i", 0.0864, 0.6799, 0.5776], ["C", "2i", 0.1148, 0.9496, 0.2085], ["C", "2i", 0.1972, 0.4592, 0.8315], ["C", "2i", 0.2222, 0.1408, 0.5757], ["C", "2i", 0.3076, 0.6341, 0.6037], ["C", "2i", 0.3152, 0.9734, 0.1016], ["C", "2i", 0.3638, 0.5229, 0.7322], ["C", "2i", 0.3565, 0.9008, 0.9784], ["C", "2i", 0.4614, 0.073, 0.1223], ["H", "2i", 0.0063, 0.0963, 0.2189], ["H", "2i", 0.0144, 0.8773, 0.1701], ["H", "2i", 0.153, 0.5341, 0.1286], ["H", "2i", 0.2341, 0.3679, 0.9323], ["H", "2i", 0.2668, -0.0088, 0.6361], ["H", "2i", 0.2598, 0.2358, 0.6336], ["H", "2i", 0.2446, 0.8221, 0.961], ["H", "2i", 0.3252, 0.1503, 0.474], ["H", "2i", 0.4302, 0.6858, 0.5222], ["H", "2i", 0.4298, 0.1318, 0.2172], ["H", "2i", 0.4646, 0.5156, 0.2473], ["N", "2i", 0.0746, 0.3803, 0.3267], ["N", "2i", 0.1774, 0.8413, 0.3446]], "relaxed_in": "r²SCAN+rVV10", "starting_structure": "a measured one from the Crystallography Open Database"}, "values": {"mean_charges_e": {"C": 0.17, "H": 0.06, "N": -1.25}, "charges_of_unlike_sites_e": {"C1": 0.55, "C2": 0.75, "C3": 0.55, "C4": 0.35, "C5": -0.06, "C6": -0.05, "C7": -0.04, "C8": -0.02, "C9": -0.03, "C10": -0.06, "C11": -0.05, "H1": 0.03, "H2": 0.03, "H3": 0.04, "H4": 0.08, "H5": 0.03, "H6": 0.05, "H7": 0.03, "H8": 0.06, "H9": 0.1, "H10": 0.07, "H11": 0.09, "N1": -1.29, "N2": -1.21}, "mean_basin_volumes_Å3": {"C": 9.9, "H": 6.2, "N": 15.3}}, "ground_state": {"method": "r²SCAN+rVV10", "program": "our DFT code", "energy_above_hull_meV_per_atom": 187, "magnetic_order": "none"}, "run_times": {"this_property": ["Our DFT code, r²SCAN+rVV10 single point with Bader charges (48 atoms, 100 k-points): 24 s on 16 vCPUs (AMD EPYC)."]}}